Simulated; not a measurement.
{"formula": "Li2ZnSnSe4", "space_group": "Pc", "property": "relaxed structure and ground state", "method": {"name": "optB86b-vdW", "program": "VASP 6.6.1", "in_general": "The crystal is relaxed with density functional theory in VASP, a plane-wave PAW code, using optB86b-vdW, a nonlocal van der Waals functional, with spin. DFT starts from a learned potential's guess (PET-MAD or PET-OMat) where that lies near the starting structure, and from the starting structure too where the guess goes far. A few collinear magnetic orders are tried wherever a moment survives, and the relaxation keeps the starting symmetry unless such an order lowers it. All this is at 0 K, for perfectly ordered crystals, without zero-point energy, spin–orbit coupling or a Hubbard U. VASP gives the energies, forces and stresses, and our own optimiser moves the atoms and the cell, with the stress corrected for the finite cutoff."}, "values": {"volume_Å3_per_atom": 24.86, "density_g_per_cm3": 4.29, "formation_energy_eV_per_atom": -0.803, "band_gap_eV": 1.49, "least_direct_gap_eV": 1.49, "magnetic_order": "none"}, "structure": {"cell": {"a": 6.744, "b": 7.072, "c": 10.721, "beta": 128.94}, "sites": [["Li", "2a", 0, 0.159, 0], ["Li", "2a", 0.2534, 0.335, 0.7558], ["Zn", "2a", 0.7467, 0.3253, 0.2509], ["Sn", "2a", 0.4994, 0.1721, 0.5029], ["Se", "2a", 0.1159, 0.181, 0.5006], ["Se", "2a", 0.3774, 0.3304, 0.2485], ["Se", "2a", 0.6288, 0.17, 0.0067], ["Se", "2a", 0.8746, 0.3448, 0.7541]], "relaxed_in": "optB86b-vdW", "starting_structure": "a measured one from the Crystallography Open Database", "before_relaxation": {"space_group": "Pc", "cell": {"a": 6.685, "b": 7.03, "c": 10.671, "beta": 128.74}, "sites": [["Li", "2a", 0, 0.159, 0], ["Li", "2a", 0.262, 0.3307, 0.766], ["Zn", "2a", 0.7396, 0.3249, 0.248], ["Sn", "2a", 0.4905, 0.1733, 0.4991], ["Se", "2a", 0.1115, 0.1819, 0.4969], ["Se", "2a", 0.3713, 0.329, 0.2493], ["Se", "2a", 0.6181, 0.165, 0.0036], ["Se", "2a", 0.8616, 0.343, 0.7473]]}}, "measured": ["Measured at an unlisted temperature: a = 6.685 Å, b = 7.030 Å, c = 10.671 Å and β = 128.74° (Zhang et al., Dalton Transactions, 2015; COD 7035178). The relaxed volume is 1.7% larger. In the measured cell, the relaxed fractional coordinates put every atom within 0.11 Å of its measured place."], "notes_on_the_results": {"notes": ["Relaxed Li₂ZnSnSe₄: space group Pc, 16 atoms in the primitive cell, 24.86 Å³ per atom, 4.29 g/cm³", "Neighbours: Li1 and Li2 have 4 Se at 2.52 to 2.57 Å [LiSe₄ tetrahedron, angles 106 to 113°]. Zn has 4 Se (2 at 2.46, 1 at 2.47 and 1 at 2.48 Å) [ZnSe₄ tetrahedron, angles 106 to 114°]. Sn has 4 Se (2 at 2.56 and 2 at 2.57 Å) [SnSe₄ tetrahedron]. Se1, Se2, Se3 and Se4 have 1 Zn at 2.46 to 2.48 Å, 2 Li at 2.52 to 2.57 Å and 1 Sn at 2.56 to 2.57 Å.", "Formation energy: −0.803 eV per atom, from bcc Li (space group Im-3m), hcp Zn (space group P6_3/mmc), white Sn (space group I4_1/amd; optB86b-vdW puts this form 23 meV per atom lower than grey Sn) and trigonal Se (space group P3_121).", "Magnetism: no moments survive from a start with parallel spins.", "Band gap (optB86b-vdW): 1.49 eV, direct, at Γ."]}, "run_times": {"this_calculation": ["VASP, optB86b-vdW single point, 2 runs (16 atoms): 38 s (12 k-points, spin-polarised, light settings) and 2.2 min (54 k-points) on 32 vCPUs (AMD EPYC).", "The learned potential PET-OMat, finite-difference Hessian to precondition DFT's relaxation (16 atoms): 10 s on 4 vCPUs (Intel Xeon).", "VASP, optB86b-vdW relaxation (16 atoms, 12 k-points, 3 steps): 98 s on 32 vCPUs (Intel Xeon).", "VASP, optB86b-vdW single point with band energies (16 atoms, 36 k-points, bands at 115 k-points): 3.8 min on 32 vCPUs (AMD EPYC).", "Together these used 4.4 vCPU-hours."]}}